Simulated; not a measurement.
{"property": "core-level binding energies and their shifts (XPS)", "molecule": "SiH2I2", "molecule_name": "diiodosilane", "structure_from": "One conformer of a single free molecule, which r²SCAN+rVV10 in our DFT code relaxed from the learned potential OrbMol's. Some such vapours are largely dimers, and some of these compounds may never have been made.", "series": ["Core levels of the disubstituted silanes, SiH2X2, as free molecules, changing the group X"], "definition": "A binding energy is the energy that takes one electron out of that atom's core shell, with the other electrons relaxed and the nuclei held, as in the main line of an X-ray photoelectron spectrum (XPS). It counts from the vacuum level. A shift is this line less the other, so that a positive one is a higher binding energy. Its initial-state part is the change in the depth of the shell's Kohn–Sham level without a hole, and its final-state part is the rest, which is negative where the hole is better screened. Satellites, multiplets and vibrations are left out.", "method": "Plane-wave PAW DFT in VASP 6.6.1, in r²SCAN, HSE06, RPBE and PBEsol, all on that one structure, with a cutoff of 450 eV, real-space projectors, Gaussian smearing of 0.05 eV and a cube 15 Å wide, with the Coulomb kernel cut off. The PAW files are Si_GW, H and I. Each energy is the difference of two self-consistent total energies, with and without the hole (ΔSCF). The hole is spherical and has no spin, and the rest of the core is frozen. The runs have no spin. The electron leaves the molecule. With a hole the bands' fillings are held, with few or no empty bands, so VASP's warnings of too few bands and of their order are expected. The energy is minimised until a step gains under 3 meV, or for at most 40 steps (twice, if those still gain over 30), in PBEsol from the ground state's orbitals, and then in each other functional from the last one's. That aims at the state which grows out of the ground state, though where the hole pulls an empty level down, electrons can drift into it. Charges are Bader's, from critic2, and count the hole's own. They're only a rough guide to a shift, since a hole makes its atom's basin swell, and the border between two atoms of one element moves easily.", "scale": "The calculation gives only differences, so each functional is made to match one measured line of each element, which no shift depends on: Si 2p3/2 at 107.1 eV in SiH4 gas (our estimate from the 107.3 eV that Ozaki et al., 2016 give for Si 2p, which we take for the doublet's centre); I 3d5/2 at 627.56 eV in HI gas (as given by Beach, 1985).", "known_errors": "Our lab check was on free molecules. r²SCAN missed 90 measured shifts between two gases or two atoms of one by 0.14 eV on average, or 7% of their mean size (HSE06 by 0.16 eV, RPBE by 0.21 eV and PBEsol by 0.17 eV), and by 0.8 at most, and had the right sign in 86 of the 86 of 0.2 eV or more. That met our own marks. On the molecules by which we chose the PAW files, r²SCAN's shifts differed on average from those of all-electron PySCF, whose whole core relaxes, by 0.18 eV for Si (7%; 6 molecules; 0.11 eV in the final-state part alone) and 0.05 eV for I (1%; 3 molecules; 0.32 eV in the final-state part alone). A line also depends on its structure: bonds 0.02 Å shorter moved one molecule's Hf 4f by 0.22 eV.", "second_code": "PySCF repeated the shifts on the same structures, also with a spherical hole that has no spin, but always in the line's own shell, and with the whole core relaxed. Its r²SCAN has all electrons, scalar relativity (X2C), and Dyall's triple-zeta basis, with its core functions on the hole's atom. That missed 84 of our check's measured shifts by 0.14 eV on average, or 7%, where VASP's r²SCAN missed them by 0.13.", "lines": [{"line": "Si 2p3/2", "atom": "Si1", "which_is": "Si bonded to 2 H and 2 I", "atoms_like_it_with_itself": 1, "bond_lengths_ang": {"H": [1.48, 1.48], "I": [2.44, 2.44]}, "binding_energy_eV": {"r²SCAN": 108.02, "HSE06": 108.07, "RPBE": 107.84, "PBEsol": 107.97}, "shifts": [{"from": "free SiH4's Si bonded to 4 H", "eV": {"r²SCAN": 0.92, "HSE06": 0.97, "RPBE": 0.74, "PBEsol": 0.87}, "initial-state_part_in_r²SCAN_eV": 1.95, "final-state_part_in_r²SCAN_eV": -1.03}], "that_shift_in_PySCF": {"eV": {"r²SCAN": 0.85}}, "in_r²SCAN": {"bader_charge_without_and_with_the_hole_e": [2.35, 1.05]}}, {"line": "I 3d5/2", "atom": "I2", "which_is": "I bonded to Si", "atoms_like_it_with_itself": 2, "bond_lengths_ang": {"Si": [2.44]}, "binding_energy_eV": {"r²SCAN": 626.64, "HSE06": 626.64, "RPBE": 626.59, "PBEsol": 626.65}, "shifts": [{"from": "free HI's I bonded to H", "eV": {"r²SCAN": -0.92, "HSE06": -0.92, "RPBE": -0.97, "PBEsol": -0.91}, "initial-state_part_in_r²SCAN_eV": -0.09, "final-state_part_in_r²SCAN_eV": -0.83}], "that_shift_in_PySCF": {"eV": {"r²SCAN": -0.85}}, "in_r²SCAN": {"bader_charge_without_and_with_the_hole_e": [-0.56, 0.14]}}], "agreement_of_the_functionals": {"shifts_whose_sign_they_agree_on": 2, "shifts_whose_sign_they_disagree_on": 0, "their_mean_span": "0.14 eV, or 16% of the shifts' mean size"}, "structure": {"about": "In Å. The atoms with lines are numbered.", "atoms": ["Si1 0.00 0.00 0.00", "I2 -0.76 -2.04 -1.09", "H -0.05 1.10 -0.98", "H -0.88 0.26 1.15", "I 2.29 -0.19 0.81"]}, "run_times": ["a molecule's ground state and core hole in PySCF, in r²SCAN, 2 runs (5 atoms): 43 to 61 s each on 16 vCPUs (AMD EPYC, Intel Xeon)."]}